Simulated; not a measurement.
{"formula": "Ga6SnTe10", "space_group": "C2", "property": "relaxed structure and formation energy", "method": {"name": "r²SCAN+rVV10", "program": "dft", "known_error": "On compounds with a large volume per atom in our tests, it missed measured formation enthalpies by 0.06 eV per atom and volumes by 1.7% on average. Its competing phases and elements may have used any of our builds. Put on one zero, their energies agreed within 0.13 meV per atom in nine of ten, but about one magnetic run in fifty ended in another state."}, "notes": ["A learned potential took the relaxation's first steps, and DFT finished it. No distortion of lower symmetry was looked for, except any that an order of spins or orbitals brings, so the crystal may be unstable against one.", "The values with spin–orbit coupling rest on a further run, with no atom moved. All the others leave it out.", "The hull is built from a list of measured and predicted phases of these elements, in the same method. Most of those were relaxed by a learned potential and then loosely by DFT, which in a few left the potential's cell as it was.", "A label such as Ga1 counts that element's sites, in the structure's order.", "The formation energy is relative to α-Ga, grey Sn and trigonal Te.", "Our list of phases has no other structure of this formula, so none was compared.", "The relaxed crystal is itself among the listed phases, one from the Materials Project.", "Without spin–orbit coupling, a narrow gap in r²SCAN+rVV10 of a compound of Sb, Te, Hg or Tl can be too wide as well as too narrow.", "With spin–orbit coupling a gap in r²SCAN+rVV10 is usually too narrow, so it needn't be nearer the real one than the gap without."], "caution": "Some of these results are doubtful; see the notes after them.", "structure": {"cell": {"a": 14.522, "b": 14.501, "c": 10.249, "beta": 89.99}, "sites": [["Ga", "4c", 0.0413, 0, 0.3364], ["Ga", "4c", 0.0446, 0.5177, 0.8294], ["Ga", "4c", 0.1414, 0.1982, 0.5748], ["Ga", "4c", 0.2091, 0.5834, 0.1195], ["Ga", "4c", 0.2198, 0.8664, 0.1631], ["Ga", "4c", 0.2467, 0.6287, 0.7458], ["Sn", "4c", 0.1371, 0.3456, 0.2473], ["Te", "2a", 0, 0.3917, 0], ["Te", "2b", 0, 0.3002, 0.5], ["Te", "4c", 0.0597, 0.8321, 0.2608], ["Te", "4c", 0.087, 0.1237, 0.1643], ["Te", "4c", 0.098, 0.5535, 0.3188], ["Te", "4c", 0.1209, 0.6687, 0.9289], ["Te", "4c", 0.1288, 0.018, 0.5684], ["Te", "4c", 0.1698, 0.2184, 0.8311], ["Te", "4c", 0.1796, 0.466, 0.6713], ["Te", "4c", 0.2011, 0.9286, 0.9208], ["Te", "4c", 0.2174, 0.7541, 0.5663]], "relaxed_in": "r²SCAN+rVV10", "before_relaxation": {"source": "a calculated one from the Materials Project", "space_group": "C2", "cell": {"a": 14.86, "b": 14.715, "c": 10.471, "beta": 90.19}, "sites": [["Ga", "4c", 0.0427, 0, 0.3378], ["Ga", "4c", 0.0442, 0.5155, 0.8291], ["Ga", "4c", 0.142, 0.1961, 0.5755], ["Ga", "4c", 0.2074, 0.5817, 0.1222], ["Ga", "4c", 0.2227, 0.8661, 0.1604], ["Ga", "4c", 0.2443, 0.6293, 0.7446], ["Sn", "4c", 0.1327, 0.3441, 0.2544], ["Te", "2a", 0, 0.3893, 0], ["Te", "2b", 0, 0.2977, 0.5], ["Te", "4c", 0.061, 0.8355, 0.2496], ["Te", "4c", 0.0885, 0.1277, 0.1703], ["Te", "4c", 0.0962, 0.5567, 0.3198], ["Te", "4c", 0.1204, 0.6665, 0.9291], ["Te", "4c", 0.1283, 0.0155, 0.5701], ["Te", "4c", 0.1693, 0.2157, 0.8313], ["Te", "4c", 0.1787, 0.4652, 0.6711], ["Te", "4c", 0.2074, 0.9247, 0.9168], ["Te", "4c", 0.2179, 0.7541, 0.563]]}}, "values": {"formation_energy_eV_per_atom": -0.376, "energy_above_hull_meV_per_atom": 0, "cohesive_energy_eV_per_atom": 3.12, "band_gap_eV": 0.9, "gap_is_direct": false, "least_direct_gap_eV": 0.99, "density_g_per_cm3": 5.58, "volume_Å3_per_atom": 31.74, "magnetic_order": "none", "formation_energy_with_spin_orbit_eV_per_atom": -0.367, "band_gap_with_spin_orbit_eV": 0.77, "least_direct_gap_with_spin_orbit_eV": 0.87, "dimensions_of_bonding": 3, "is_polar": true, "nearest_neighbours_Å": {"Ga–Te": 2.57, "Sn–Te": 3.14}, "neighbours": {"Ga1, Ga2, Ga3, Ga4, Ga5 and Ga6": "4 Te at 2.57 to 2.71 Å [GaTe₄ tetrahedron, angles 95 to 122°]", "Sn": "6 Te at 3.14 to 3.41 Å", "Te1 and Te2": "2 Ga at 2.61 to 2.64 Å (91 to 112° apart) and 2 Sn at 3.29 to 3.33 Å", "Te3": "2 Ga at 2.57 and 2.58 Å (92° apart)", "Te4, Te5, Te10 and Te11": "2 Ga at 2.59 to 2.66 Å (91 to 113° apart) and 1 Sn at 3.14 to 3.41 Å", "Te6, Te7, Te8 and Te9": "3 Ga at 2.62 to 2.71 Å"}, "shortest_distances_of_other_pairs_Å": {"Ga–Ga": 3.45, "Ga–Sn": 3.57}, "lowest_mixture_of_other_formulas": [{"formula": "Ga2Te3", "space_group": "Cc", "share_of_atoms": 0.882, "formation_energy_eV_per_atom": -0.382, "structure_is_from": "the Materials Project"}, {"formula": "SnTe", "space_group": "Fm-3m", "share_of_atoms": 0.118, "formation_energy_eV_per_atom": -0.283, "structure_is_from": "the Materials Project"}], "energy_above_that_mixture_meV_per_atom": -5}, "measured": ["Measured on Ga6SnTe10 (rhombohedral, R32): density 5.68 g/cm³ (X-ray diffraction).", "Measured on Ga6SnTe10 (rhombohedral, R32): density 5.67 g/cm³ (X-ray diffraction).", "Measured on Ga6SnTe10 (rhombohedral, R32): density 5.684 g/cm³ (X-ray diffraction)."], "notes_on_the_results": {"notes": ["Through its 4 Te, each Ga shares edges with 0 to 1 Ga and 0 to 1 Sn, and corners with 4 to 6 Ga (Ga–Te–Ga 91 to 113°) and 0 to 1 Sn. Through its 6 Te, Sn shares edges with 4 Ga, and corners with 4 Ga and 2 Sn (Sn–Te–Sn 157°).", "No moments survive from a start with parallel spins.", "The band gap is indirect, from a point near k = (0, 0.41, 0) to a point near k = (0.04, 0.54, 0.26). At their nearest, the two edges' k-points lie 0.17 Å⁻¹ apart. The least direct gap lies at a point near k = (0.09, 0.49, 0.18). Here k is in the reciprocal axes of the conventional cell.", "Its band edges weren't searched for again with spin–orbit coupling, so its gap with that may be too wide."]}, "run_times": {"relaxation_and_ground_state": ["The learned potential PET-MAD, first guess at the structure, which DFT may not use (34 atoms): 15 s on 4 vCPUs (AMD EPYC).", "r²SCAN+rVV10 single point, 2 runs (34 atoms): 22 s (12 k-points, spin-polarised) and 50 s (36 k-points) on 16 vCPUs.", "r²SCAN+rVV10 single point (34 atoms, 8 k-points): 40 s on 4 vCPUs (Intel Xeon 6975P-C).", "r²SCAN+rVV10 relaxation (34 atoms, 12 k-points, 6 steps): 27 s on 16 vCPUs (AMD EPYC).", "r²SCAN+rVV10 single point with band energies, 2 runs (34 atoms, 12 k-points): 41 s (bands at 31 k-points) and 51 s (bands at 25 k-points) on 16 vCPUs.", "r²SCAN+rVV10 single point with band energies, 2 runs (34 atoms, 12 k-points): 4 s (bands at 15 k-points) and 4 s (bands at 30 k-points) on one H100 GPU.", "r²SCAN+rVV10 single point with band energies (34 atoms, 12 k-points, bands at 30 k-points): 14 min on 4 vCPUs (AMD EPYC 7R43).", "r²SCAN+rVV10+SOC single point with band energies (34 atoms, 8 k-points, bands at 12 k-points): 3.4 min on 16 vCPUs (Intel Xeon).", "Together these used 2.8 vCPU-hours and 8 s of an H100."]}}